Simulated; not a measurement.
{"material": "amorphous Dy₀.₆Al₀.₄O₀.₉₁N₀.₃₉ on monolayer MoSe₂", "family": "amorphous insulators on monolayer channels", "design": {"channel": "MoSe2", "host": "Dy", "guest": "Al", "share": 0.4, "nitrogen": 0.3}, "what": "one cell of amorphous Dy₀.₆Al₀.₄O₀.₉₁N₀.₃₉", "formula": "Al19Dy28N19O42", "method": "Quenched from the melt with the learned potential PET-MAD, which also gave the vibrations, and relaxed with its cell in r²SCAN (our DFT code). The gap with vibrations is from one snapshot, so its difference from the gap at rest is noisy. A gap is at Γ. It passes over one filled level for every 20 anions, and up to as many empty ones that are spread over fewer than ten atoms. The optical permittivity is from r²SCAN in VASP.", "check_against_measurements": {"summary": "This method failed its check, against 20 barriers for holes by photoemission on MoS₂ and WS₂ of one or more layers. A change of insulator was 1.31 eV off (root mean square), where 0.5 was allowed and predicting no change gives 1.28. The values were 1.0 eV off, and the worst, one each of TiO₂ and ZnO, 2.5 eV. Three changes of channel on silica were 0.95 eV off, against 0.57. Six conduction edges by internal photoemission were from 0.4 eV too low to 1.4 eV too high. These figures are from before hydrogen was tethered to the anions in the melt. The channel's gap, which the barrier for electrons subtracts, is unchecked, as are the density, the permittivity and the bonds.", "properties": {}}, "known_limit": "Where our DFT code holds a lanthanide's 4f shell in the core, it uses pslibrary's PAW files with an added f projector. That projector was set by agreement with VASP, so a repeat in VASP isn't wholly independent.", "caveats": ["The learned potential treated Dy as Y. DFT has Dy with its 4f shell in the core, so the edges leave out any 4f levels.", "By our own rule, a cell is partly crystallised if its cations' strongest Bragg peak is over half a perfect crystal's. Glassy ones have 0.15 to 0.4 of it, and some lie between.", "The hybrid's gaps of these glasses can miss those of real films by about 2 eV either way. Silica's is 9.9 eV against a measured 8.9 (Afanas'ev and Stesmans, 2000)."], "quench_ps": 13.8, "partly_crystallised": false, "density_g_cm3": 6.521, "optical_permittivity_zz": 4.058, "gap_ev": {"r2scan": 2.632, "hse06": 3.433, "dielectric_dependent_pbe0": 4.128, "dielectric_dependent_pbe0_with_vibrations": 4.124}, "cations": {"Al": {"anions_around": 4.0, "median_bond_angstrom": 1.82}, "Dy": {"anions_around": 6.143, "median_bond_angstrom": 2.321}}, "largest_force_left_ev_angstrom": 0.063, "structure_from_learned_potential": {"lattice_angstrom": [[11.538, 0.0, 0.0], [0.0, 11.538, 0.0], [0.0, 0.0, 11.538]], "sites_fractional": [["O", 0.1249, 0.755, 0.7964], ["Al", 0.9026, 0.4635, 0.5809], ["O", 0.0458, 0.3953, 0.0284], ["O", 0.8672, 0.9133, 0.1822], ["Dy", 0.035, 0.7927, 0.9642], ["Al", 0.6145, 0.7306, 0.2619], ["N", 0.5982, 0.8651, 0.3444], ["Dy", 0.3025, 0.1594, 0.5364], ["Al", 0.0285, 0.3999, 0.8757], ["O", 0.9491, 0.0285, 0.4084], ["O", 0.3022, 0.259, 0.3665], ["Dy", 0.7381, 0.4528, 0.3031], ["Dy", 0.9835, 0.7334, 0.6588], ["Dy", 0.7652, 0.8876, 0.0168], ["O", 0.6224, 0.9415, 0.639], ["O", 0.6128, 0.8003, 0.1192], ["Al", 0.2193, 0.877, 0.1868], ["Al", 0.4797, 0.4934, 0.2049], ["N", 0.7039, 0.116, 0.2998], ["N", 0.1763, 0.7395, 0.2656], ["O", 0.5632, 0.3835, 0.2681], ["O", 0.8114, 0.6891, 0.7417], ["O", 0.4105, 0.4368, 0.849], ["O", 0.995, 0.7149, 0.4416], ["N", 0.6522, 0.1511, 0.7998], ["Al", 0.1063, 0.2861, 0.1092], ["Dy", 0.2186, 0.9203, 0.7277], ["O", 0.3246, 0.3123, 0.6489], ["N", 0.8012, 0.0968, 0.9866], ["O", 0.5522, 0.6632, 0.8519], ["N", 0.3291, 0.442, 0.1798], ["O", 0.3613, 0.6493, 0.9673], ["O", 0.3622, 0.8781, 0.1246], ["Dy", 0.5188, 0.9766, 0.2068], ["Dy", 0.991, 0.0883, 0.9301], ["Dy", 0.7763, 0.3001, 0.8202], ["Dy", 0.9409, 0.5407, 0.092], ["N", 0.1229, 0.9355, 0.0666], ["O", 0.7551, 0.6673, 0.2906], ["O", 0.1131, 0.3289, 0.2574], ["Dy", 0.7692, 0.0087, 0.7476], ["O", 0.367, 0.9124, 0.8667], ["Al", 0.2488, 0.3927, 0.3062], ["Dy", 0.4963, 0.0351, 0.7832], ["O", 0.9386, 0.5181, 0.874], ["N", 0.5301, 0.4899, 0.0566], ["O", 0.5012, 0.6238, 0.2835], ["O", 0.0165, 0.552, 0.633], ["Dy", 0.7752, 0.9359, 0.3408], ["Al", 0.002, 0.3833, 0.3551], ["O", 0.3652, 0.0222, 0.6455], ["Dy", 0.6324, 0.7482, 0.7081], ["Dy", 0.1569, 0.8571, 0.4302], ["Al", 0.0977, 0.6208, 0.3471], ["N", 0.2015, 0.002, 0.2971], ["O", 0.1618, 0.4236, 0.8064], ["Dy", 0.3871, 0.635, 0.4937], ["Dy", 0.2313, 0.598, 0.833], ["O", 0.5315, 0.7247, 0.5583], ["Al", 0.8128, 0.6001, 0.8686], ["N", 0.9903, 0.3393, 0.5209], ["O", 0.8774, 0.3043, 0.3108], ["Dy", 0.4896, 0.808, 0.9695], ["Dy", 0.5502, 0.2221, 0.3594], ["O", 0.2211, 0.2359, 0.0214], ["N", 0.4314, 0.0708, 0.3978], ["N", 0.3116, 0.5616, 0.6567], ["Dy", 0.4188, 0.3032, 0.0426], ["Al", 0.8713, 0.6327, 0.3881], ["O", 0.6747, 0.3175, 0.4676], ["O", 0.9159, 0.9173, 0.8722], ["Al", 0.6687, 0.427, 0.0283], ["O", 0.7139, 0.4782, 0.889], ["O", 0.1196, 0.1441, 0.6017], ["O", 0.3953, 0.1417, 0.1644], ["Al", 0.6792, 0.4383, 0.5647], ["Al", 0.0039, 0.032, 0.5575], ["Dy", 0.2663, 0.6215, 0.1309], ["Al", 0.648, 0.1289, 0.9594], ["Al", 0.4115, 0.4413, 0.6933], ["Al", 0.4803, 0.5521, 0.9242], ["N", 0.0695, 0.8984, 0.5996], ["N", 0.984, 0.2615, 0.8099], ["N", 0.2043, 0.5121, 0.4058], ["Dy", 0.2944, 0.0361, 0.0025], ["Al", 0.9942, 0.2305, 0.6509], ["O", 0.1186, 0.63, 0.0209], ["N", 0.7917, 0.5352, 0.4882], ["Dy", 0.8032, 0.2214, 0.1454], ["N", 0.8846, 0.1144, 0.626], ["N", 0.7923, 0.4195, 0.1215], ["O", 0.5403, 0.4595, 0.616], ["O", 0.9987, 0.1752, 0.1121], ["Al", 0.3164, 0.1151, 0.2952], ["Dy", 0.236, 0.2424, 0.818], ["O", 0.6284, 0.2711, 0.0202], ["O", 0.6428, 0.8812, 0.8579], ["O", 0.5569, 0.0192, 0.0192], ["Dy", 0.1697, 0.4495, 0.5883], ["O", 0.313, 0.808, 0.5095], ["O", 0.8531, 0.6961, 0.9904], ["Dy", 0.4876, 0.9077, 0.5026], ["Dy", 0.0206, 0.022, 0.2171], ["Dy", 0.8236, 0.1987, 0.4547], ["O", 0.3955, 0.1709, 0.8905], ["O", 0.7905, 0.3934, 0.6632], ["O", 0.1702, 0.0626, 0.844], ["N", 0.9688, 0.5345, 0.2978]]}, "structure_after_r2scan": {"lattice_angstrom": [[11.506, -0.236, 0.123], [-0.236, 11.437, 0.01], [0.123, 0.01, 11.618]], "sites_fractional": [["O", 0.1261, 0.7546, 0.7905], ["Al", 0.9009, 0.4624, 0.5813], ["O", 0.0462, 0.3939, 0.0287], ["O", 0.8658, 0.9131, 0.1834], ["Dy", 0.0396, 0.7926, 0.9592], ["Al", 0.6141, 0.7316, 0.2627], ["N", 0.5929, 0.8653, 0.3448], ["Dy", 0.3024, 0.1629, 0.5372], ["Al", 0.0296, 0.3989, 0.8772], ["O", 0.9438, 0.0314, 0.4064], ["O", 0.2999, 0.2584, 0.3673], ["Dy", 0.7414, 0.4502, 0.3042], ["Dy", 0.9862, 0.7317, 0.6559], ["Dy", 0.773, 0.8817, 0.0172], ["O", 0.624, 0.9461, 0.6464], ["O", 0.6121, 0.8037, 0.1201], ["Al", 0.2148, 0.875, 0.1845], ["Al", 0.4778, 0.4934, 0.2048], ["N", 0.6993, 0.114, 0.2928], ["N", 0.1747, 0.7367, 0.2636], ["O", 0.5616, 0.3885, 0.2697], ["O", 0.8153, 0.6889, 0.7455], ["O", 0.4094, 0.4376, 0.8449], ["O", 0.9984, 0.7124, 0.4442], ["N", 0.6568, 0.1547, 0.8047], ["Al", 0.1075, 0.2877, 0.1095], ["Dy", 0.2185, 0.9259, 0.7268], ["O", 0.324, 0.3153, 0.6489], ["N", 0.7969, 0.0889, 0.9887], ["O", 0.5535, 0.6646, 0.8506], ["N", 0.326, 0.4412, 0.1798], ["O", 0.3655, 0.6461, 0.9676], ["O", 0.3585, 0.8726, 0.1218], ["Dy", 0.5144, 0.973, 0.2068], ["Dy", 0.9933, 0.0896, 0.9334], ["Dy", 0.7782, 0.3087, 0.8267], ["Dy", 0.9444, 0.5407, 0.092], ["N", 0.1226, 0.9354, 0.067], ["O", 0.7533, 0.6689, 0.2952], ["O", 0.1097, 0.3243, 0.258], ["Dy", 0.7723, 0.013, 0.7572], ["O", 0.3646, 0.9084, 0.863], ["Al", 0.2457, 0.3898, 0.307], ["Dy", 0.4974, 0.0391, 0.7817], ["O", 0.9329, 0.5091, 0.8764], ["N", 0.5292, 0.487, 0.0565], ["O", 0.4956, 0.6252, 0.2831], ["O", 0.0181, 0.5491, 0.6351], ["Dy", 0.7711, 0.9406, 0.3382], ["Al", 0.0019, 0.3841, 0.3562], ["O", 0.368, 0.0283, 0.645], ["Dy", 0.6379, 0.7503, 0.7095], ["Dy", 0.1651, 0.8545, 0.4288], ["Al", 0.0963, 0.6182, 0.3467], ["N", 0.2004, 0.9985, 0.2946], ["O", 0.1639, 0.4273, 0.8092], ["Dy", 0.3962, 0.6367, 0.4902], ["Dy", 0.2373, 0.6041, 0.8306], ["O", 0.5358, 0.7303, 0.5614], ["Al", 0.8148, 0.5989, 0.8709], ["N", 0.9821, 0.3373, 0.5202], ["O", 0.8751, 0.3033, 0.3115], ["Dy", 0.4909, 0.8113, 0.9677], ["Dy", 0.5504, 0.22, 0.3521], ["O", 0.2217, 0.2358, 0.0224], ["N", 0.4274, 0.0686, 0.3975], ["N", 0.3128, 0.5645, 0.6528], ["Dy", 0.4183, 0.3009, 0.0454], ["Al", 0.8714, 0.6343, 0.388], ["O", 0.6704, 0.3139, 0.4674], ["O", 0.9218, 0.9181, 0.8752], ["Al", 0.6674, 0.4253, 0.0324], ["O", 0.7083, 0.4803, 0.8923], ["O", 0.1184, 0.151, 0.5972], ["O", 0.3976, 0.1428, 0.1667], ["Al", 0.678, 0.4363, 0.5642], ["Al", 0.0036, 0.0323, 0.552], ["Dy", 0.2686, 0.6232, 0.1306], ["Al", 0.6454, 0.1253, 0.9623], ["Al", 0.4112, 0.4469, 0.6905], ["Al", 0.483, 0.5497, 0.9245], ["N", 0.0738, 0.9029, 0.595], ["N", 0.9819, 0.2593, 0.8096], ["N", 0.1944, 0.5065, 0.4052], ["Dy", 0.3007, 0.0343, 0.0001], ["Al", 0.991, 0.2282, 0.6511], ["O", 0.1238, 0.6319, 0.0158], ["N", 0.7936, 0.5349, 0.4904], ["Dy", 0.8045, 0.2181, 0.1456], ["N", 0.8839, 0.1085, 0.6227], ["N", 0.7922, 0.4183, 0.1208], ["O", 0.5395, 0.4666, 0.6101], ["O", 0.9972, 0.1731, 0.1122], ["Al", 0.3154, 0.1145, 0.2967], ["Dy", 0.2419, 0.248, 0.8211], ["O", 0.6268, 0.2673, 0.0243], ["O", 0.6492, 0.8808, 0.8625], ["O", 0.537, 0.0191, 0.0108], ["Dy", 0.1689, 0.4471, 0.5891], ["O", 0.32, 0.8061, 0.5048], ["O", 0.8589, 0.694, 0.991], ["Dy", 0.4907, 0.9122, 0.5065], ["Dy", 0.0223, 0.0225, 0.2188], ["Dy", 0.8214, 0.1985, 0.4598], ["O", 0.3971, 0.1747, 0.8888], ["O", 0.7844, 0.3908, 0.6637], ["O", 0.1727, 0.0645, 0.8447], ["N", 0.9647, 0.5338, 0.2964]]}, "run_times": ["r²SCAN and HSE06 on the channel in our DFT code, 2 runs (3 to 12 atoms): 10 to 58 s each on 16 vCPUs (AMD EPYC).", "melt, quench and vibrations of the glass with PET-MAD, 6 runs (108 atoms): 2,510 to 3,052 s each on 4 vCPUs (AMD EPYC).", "r²SCAN relaxation of the glass in our DFT code, 6 runs (108 atoms): 122 to 283 s each on 16 vCPUs (AMD EPYC).", "levels of the glass in our DFT code, once with HSE06 and twice with dielectric-dependent PBE0, 6 runs (108 atoms): 215 to 711 s each on 16 vCPUs (AMD EPYC, Intel Xeon).", "melt and quench of the film with PET-MAD, 16 runs (143 atoms): 2,087 to 2,747 s each on 4 vCPUs (AMD EPYC).", "relaxation of the sheet on the film with PET-MAD and D3, 16 runs (179 atoms): 453 to 645 s each on 4 vCPUs (AMD EPYC).", "r²SCAN+rVV10 relaxation of the stack in our DFT code, 16 runs (179 atoms): 103 to 230 s each on 16 vCPUs (AMD EPYC, Intel Xeon)."]}